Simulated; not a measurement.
{"formula": "PdZn", "space_group": "P4/mmm", "property": "phonon spectrum", "method": {"name": "harmonic phonons by finite displacements in r²SCAN", "program": "The DFT code for the forces and phonopy 4.13 for the interpolation, with our own scripts for the force constants and sums", "known_error": "In our tests on crystals that r²SCAN makes metals without moments, the entropy at 298 K was typically 2% from the measured one and at worst 13% too low (13 crystals), the highest optical frequency at Γ, without any longitudinal shift, typically 4% and at worst 14% (14), and the zone's boundary wasn't tested."}, "notes": ["The force constants are from frozen waves at 10 distinct wavevectors, on a superlattice that is at least 10 Å across.", "The electrons are smeared by 0.15 eV, which weakens any anomaly that comes from the Fermi surface.", "The sums over the modes are given whether or not the crystal survives to each temperature, and leave out anharmonicity, thermal expansion and the electrons' part.", "The k-points can move a metal's low modes far: in our tests a denser mesh raised one by half in one metal, and made a large imaginary one real in another.", "An instability that the Fermi surface causes between the calculated wavevectors could be missed, as could a weak one to a uniform strain.", "The Debye temperature is that of a Debye spectrum with the same mean frequency, and can lie far from the usual one, which rests on the sound waves.", "The dispersion's lines are in the reciprocal axes of the conventional cell, and run from Γ up to the wave that doubles the primitive cell. A point with * is interpolated, which is least sure for the lowest branches, and can make a real mode imaginary."], "structure": {"cell": {"a": 2.885, "c": 3.346}, "sites": [["Pd", "1a", 0, 0, 0], ["Zn", "1d", 0.5, 0.5, 0.5]], "relaxed_in": "r²SCAN", "starting_structure": "a measured one from the Crystallography Open Database"}, "values": {"has_imaginary_modes": false, "highest_frequency_cm-1": 228, "optical_frequencies_at_gamma_cm-1": [175, 175, 205], "frequencies_at_zone_boundary_cm-1": {"R": [52, 92, 106, 138, 215, 228], "Z": [105, 105, 140, 146, 146, 203], "X": [106, 123, 144, 169, 184, 197], "M": [114, 114, 130, 158, 221, 221], "A": [116, 172, 172, 175, 178, 178]}, "dispersion_cm-1": {"(ζ, 0, 0)": {"ζ = 0": [0, 0, 0, 175, 175, 205], "ζ = 1/8*": [33, 41, 67, 172, 179, 201], "ζ = 1/4*": [65, 78, 125, 163, 188, 191], "ζ = 3/8*": [92, 109, 152, 167, 178, 196], "ζ = 1/2": [106, 123, 144, 169, 184, 197]}, "(ζ, ζ, 0)": {"ζ = 0": [0, 0, 0, 175, 175, 205], "ζ = 1/8*": [48, 56, 91, 171, 180, 198], "ζ = 1/4": [86, 99, 148, 172, 180, 195], "ζ = 3/8*": [107, 124, 129, 163, 208, 213], "ζ = 1/2": [114, 114, 130, 158, 221, 221]}, "(0, 0, ζ)": {"ζ = 0": [0, 0, 0, 175, 175, 205], "ζ = 1/8*": [34, 34, 47, 172, 172, 206], "ζ = 1/4*": [66, 66, 91, 165, 165, 206], "ζ = 3/8*": [92, 92, 125, 154, 154, 205], "ζ = 1/2": [105, 105, 140, 146, 146, 203]}}, "density_of_states": {"bin_width_cm-1": 20, "percent_of_modes": [0, 1, 3, 6, 8, 15, 13, 10, 14, 13, 16, 1]}, "mean_frequency_cm-1": 146, "mean_frequency_by_element_cm-1": {"Pd": 132, "Zn": 159}, "debye_temperature_of_the_mean_frequency_K": 280, "widest_gap_cm-1": 0, "zero_point_energy_meV_per_atom": 27.1, "vibrational_free_energy_meV_per_atom": {"50 K": 27, "100 K": 22, "200 K": 2, "298 K": -30, "600 K": -172, "1000 K": -420}, "vibrational_entropy_J_per_K_mol_atoms": {"50 K": 3.6, "100 K": 12.5, "200 K": 26.6, "298 K": 35.9, "600 K": 52.9, "1000 K": 65.6}, "isochoric_heat_capacity_J_per_K_mol_atoms": {"50 K": 8.0, "100 K": 17.4, "200 K": 22.6, "298 K": 23.8, "600 K": 24.7, "1000 K": 24.8}, "isochoric_specific_heat_at_298_K_J_per_g_K": 0.278, "mean_on_site_force_constant_N_per_m": {"Pd": 124, "Zn": 105}, "rms_displacement_along_one_axis_at_298_K_Å": {"Pd": 0.082, "Zn": 0.086}, "rms_displacement_along_one_axis_at_0_K_Å": {"Pd": 0.037, "Zn": 0.043}, "rms_displacement_by_axis_at_298_K_Å": {"Pd": {"c": 0.094, "perpendicular to c": 0.076}, "Zn": {"c": 0.086, "perpendicular to c": 0.086}}}, "ground_state": {"method": "r²SCAN", "program": "dft", "energy_above_hull_meV_per_atom": 0, "magnetic_order": "none"}, "notes_on_the_results": {"notes": ["The zone's boundary is listed only where a wave doubles the cell. The softest mode there has 66% of its kinetic energy on Pd and 34% on Zn.", "The spectrum has no gap wider than 6 cm⁻¹."]}, "run_times": {"this_property": ["r²SCAN single point (2 atoms, 7,840 k-points): 14 s on 4 vCPUs (AMD EPYC).", "r²SCAN single point, 16 runs: from 15 s (2 atoms, 7,840 k-points) to 1.9 min (8 atoms, 1,960 k-points) on 16 vCPUs, summing to 9.3 min.", "phonopy, phonon spectrum and thermal properties from given force constants (2 atoms): 2 s on 4 vCPUs (AMD EPYC).", "phonopy, phonon density of states from given force constants (2 atoms): 2 s on 4 vCPUs (AMD EPYC).", "phonopy, phonon dispersion from given force constants (2 atoms): 1 s on 4 vCPUs (AMD EPYC).", "Together these used 2.5 vCPU-hours."]}}